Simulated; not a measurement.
{"formula": "Au2(Se2O5)(SeO3)2", "space_group": "C2/c", "property": "point defect", "of": {"defect": "interstitial Au"}, "method": {"name": "HSE06 supercell at one k-point, with the atoms held where r²SCAN left them after a search in PBEsol, and corrected for its size", "program": "VASP 6.6.1, with our DFT code for the band gap and the permittivities, and pydefect 0.10.1 for the correction"}, "notes": ["Charges from +3 to +1 were calculated, in a supercell of 102 atoms whose images lie 12.0 Å apart. There, at one mean-value k-point, away from Γ, VASP relaxed nine defect structures with PBEsol, and then, with r²SCAN, the best at each charge that the defect held. A relaxation stops, often at its first step in the second functional, once it is predicted to gain under 4 meV more in the first or 8 meV in the second, and that gain is counted. One that runs out of steps may have up to 50 meV left. The size correction (after Kumagai and Oba) uses a static permittivity of 5.4 to 10.7 by axis.", "VASP then ran HSE06 on three of the defect's structures and on the perfect cell, with the atoms held. Those are the states that were stable in r²SCAN or might become so, with any other spin that lay lowest in PBEsol but that neither of the two could hold, and the hybrid hasn't tested any other charge. The valence-band top is the perfect cell's highest level, moved by r²SCAN's step from its k-point to the true top, and the gap of 3.0 eV is HSE06's by our DFT code. These values leave out spin–orbit coupling, which widens the ground state's gap by 0.05 eV.", "Each charge's spin was chosen at a k-point that splits degenerate levels, and in PBEsol unless another came close there, so a higher one may be the true one. Only its likeliest places were calculated, so a lower one may have been missed. Only the nearest neighbours are listed, so longer bonds may be left out.", "The remaining notes are on the crystal's structure and ground state.", "In our tests on compounds of Rh, Ir, Pd, Pt or Au with oxygen or a halogen, the gap in r²SCAN was typically 30 to 50% narrower than HSE06's, which may itself be too wide."], "caution": "Some of these results are doubtful; see the notes after them.", "structure": {"cell": {"a": 20.503, "b": 4.189, "c": 13.412, "beta": 115.25}, "sites": [["Au", "4a", 0, 0, 0], ["Au", "4c", 0.25, 0.25, 0], ["Se", "8f", 0.0757, 0.2509, 0.2486], ["Se", "8f", 0.1675, 0.2377, 0.5877], ["O", "4e", 0, 0.0173, 0.25], ["O", "8f", 0.0342, 0.3575, 0.1096], ["O", "8f", 0.0966, 0.0102, 0.499], ["O", "8f", 0.1285, 0.0451, 0.7537], ["O", "8f", 0.1772, 0.4122, 0.4777], ["O", "8f", 0.2337, 0.0501, 0.1243]], "relaxed_in": "r²SCAN", "starting_structure": "a measured one from the Crystallography Open Database"}, "values": {"host_band_gap_eV": 2.98, "stable_charges": [3, 2, 1, 0], "further_charges_may_be_stable": true, "transition_levels": [{"charges": "+3/+2", "above_valence_band_eV": 0.29, "below_conduction_band_eV": 2.69}, {"charges": "+2/+1", "above_valence_band_eV": 0.66, "below_conduction_band_eV": 2.32}, {"charges": "+1/0", "above_valence_band_eV": null, "below_conduction_band_eV": null}]}, "ground_state": {"method": "r²SCAN", "program": "our DFT code", "energy_above_hull_meV_per_atom": 0, "magnetic_order": "none"}, "notes_on_the_results": {"notes": ["As the Fermi level rises through the gap, the defect's charge goes from +3 to +2, then +1, then 0. (+3/+2) lies 0.29 eV above the valence-band top and 2.69 eV below the conduction-band bottom. (+2/+1) lies 0.66 eV above the valence-band top and 2.32 eV below the conduction-band bottom. (+1/0) isn't settled: at a charge of 0, its electron might trap itself in so polar a crystal, and no distortion that would trap it was calculated. It isn't known whether the defect can turn negative.", "Counting from the valence-band top, the study from r²SCAN's energies, in the same gap, has (+3/+2) at 0.42 eV; (+2/+1) at 0.75 eV; (+1/0) not settled.", "At a charge of +3, it has 4 O at 1.97 to 2.04 Å, and one O atom has moved 2.0 Å towards it. At a charge of +2, with one unpaired electron and 48% of the atoms' spin on one Au, it has 3 O at 2.13 to 2.24 Å and 1 Se at 2.55 Å. At a charge of +1, it has 2 O at 2.02 to 2.06 Å.", "At a charge of +3, HSE06 leaves a force of 1.1 eV/Å, net of any in the perfect cell, on an atom, so that state might gain up to some tenths of an eV by relaxing.", "Where Au has a partly filled d or f shell, its levels are less sure, since its structures and spins come from semilocal functionals, and a hybrid too can misplace such a shell. That near the valence-band top, and at so high a charge, (+3/+2) may not lie in the gap at all, given the error of the correction for the cell's size.", "In the study in r²SCAN, the last hole at a charge of +3 is bound hardly more deeply, if at all, than one that traps itself in the perfect crystal, which gains 0.32 eV with its self-interaction avoided. So it may belong or pass to the host, and that charge may not be stable. HSE06 often makes so wide a gap too narrow, by a few tenths of an eV or, in the widest, by over 2 eV, so levels may lie further from one edge or both than is given, and one just inside the true gap may be missed."], "on_the_method": {"known_error": "This sort of defect wasn't checked systematically, but donors' levels deeper than 0.1 eV were 0.3 eV from measured ones on average, and anion vacancies' 0.5 eV."}}, "run_times": {"this_property": ["Our DFT code, r²SCAN single point (34 atoms, 24 k-points): 18 s on 4 vCPUs (AMD EPYC).", "Our DFT code, HSE06 single point with band energies (34 atoms, 24 k-points, bands at 3 k-points): 4.2 min on 32 vCPUs (AMD EPYC).", "Our DFT code, r²SCAN single point with band energies (34 atoms, 48 k-points, bands at 4 k-points): 16 s on 16 vCPUs (AMD EPYC).", "Our DFT code, r²SCAN DFPT Γ-point phonons, permittivity and Born charges with their ground state (34 atoms, 40 k-points, further k-points of its own for the field's response): 3.6 min on 16 vCPUs (AMD EPYC).", "pydefect, finite-size charge corrections, 15 runs: 2 to 4 s each on 4 vCPUs, summing to 38 s.", "Its runs, timed or not, include those on the perfect crystal, and the semilocal search for the defect's structures."]}}